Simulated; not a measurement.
{"formula": "InGe2TaO8", "space_group": "I-4m2", "property": "refractive index and optical absorption", "method": {"name": "r²SCAN by independent particles, moved to HSE06's gap, without excitons, local fields, phonons or spin–orbit coupling", "program": "dft", "known_error": "In our tests on 54 crystals with direct gaps over 1.2 eV, it missed the refractive index measured below the gap by 3% on average, while Abbe numbers were about a quarter too high, and absorption near the edge was often only half the measured."}, "notes": ["The onsets share the error of HSE06's gap. In our tests on 35 oxides of early transition metals to which it gave over 4 eV, HSE06's gap was always wider than the measured one, mostly an edge of absorption, by 1.0 eV on average.", "The remaining notes are on the crystal's structure and ground state.", "In a wide-gap oxide of Ti, V, Nb, Ta, Mo or W, the gap in r²SCAN is typically 0 to 15% below the measured edge of absorption, by our tests."], "structure": {"cell": {"a": 6.61, "c": 6.259}, "sites": [["In", "2a", 0, 0, 0], ["Ge", "2b", 0, 0, 0.5], ["Ge", "2c", 0, 0.5, 0.25], ["Ta", "2d", 0, 0.5, 0.75], ["O", "8i", 0.199, 0, 0.317], ["O", "8i", 0.3191, 0, 0.9537]], "relaxed_in": "r²SCAN", "starting_structure": "a calculated one from the Alexandria database"}, "values": {"refractive_index_at_long_wavelengths": 1.98, "electronic_permittivity": 3.91, "refractive_index_at_589_nm": 2.01, "refractive_index_at_589_nm_by_polarisation": {"across c": 1.98, "along c": 2.08}, "birefringence_at_long_wavelengths": 0.093, "birefringence_at_589_nm": 0.097, "abbe_number": 40, "onset_of_direct_absorption_at_1_per_μm_eV": 5.56, "onset_above_band_gap_eV": 0.31, "onset_of_direct_absorption_at_10_per_μm_eV": 5.93, "direct_absorption_at_589_nm_per_μm": 0, "efficiency_of_an_ideal_solar_cell_0.5_μm_thick_by_direct_absorption_percent": 0.0}, "ground_state": {"method": "r²SCAN", "program": "dft", "energy_above_hull_meV_per_atom": 92, "magnetic_order": "none"}, "notes_on_the_results": {"notes": ["Every transition is moved up by 1.16 eV, which makes the least direct gap 5.36 eV, as in HSE06. The band gap in HSE06 is 5.25 eV, and without phonons nothing is absorbed between the two.", "The transition across r²SCAN's least direct gap, at Γ, is forbidden or nearly so: its Kane energy 2|p|²/m is under 0.01 eV. The first transition at that point whose mean Kane energy is 1 eV or more lies 0.43 eV higher.", "Some polarisation reaches 1 per μm at 5.54 eV, and at 5.80 eV all of them do, a spread of 0.26 eV. By axis, it is first reached at 5.54 eV across c and 5.80 eV along c.", "Up to 12 eV, the mean ε₂, smoothed by 0.1 eV, has peaks of 5.9 at 7.7 eV and 4.8 at 8.9 eV."]}, "run_times": {"this_property": ["HSE06 single point with band energies (12 atoms, 32 k-points, bands at 3 k-points): 13 s on 16 vCPUs (AMD EPYC).", "r²SCAN single point with independent-particle optics (12 atoms, 5×5×5 k-mesh, 89 bands, k·p interpolation between the k-points): 44 s on 4 vCPUs (AMD EPYC).", "r²SCAN single point with independent-particle optics (12 atoms, 5×5×5 k-mesh, 1 k-point for the optics, 25 empty bands): 11 s on 4 vCPUs (AMD EPYC).", "Together these used 7.1 vCPU-minutes."]}}